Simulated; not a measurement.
{"formula": "Ca2Hf7O16", "space_group": "R-3", "property": "point defect", "of": {"defect": "Hf on Ca's site"}, "method": {"name": "DD-RSH-CAM supercell at one k-point, with the atoms held where r²SCAN left them after a search in PBEsol, and corrected for its size", "program": "VASP 6.6.1, with our DFT code for the band gap and the permittivities, and pydefect 0.10.1 for the correction"}, "notes": ["Charges from +2 to 0 were calculated, in a supercell of 75 atoms whose images lie 9.5 Å apart. There, at one mean-value k-point, away from Γ, VASP relaxed eleven defect structures with PBEsol, and then, with r²SCAN, the best at each charge that the defect held. A relaxation stops, often at its first step in the second functional, once it is predicted to gain under 4 meV more in the first or 8 meV in the second, and that gain is counted. One that runs out of steps may have up to 50 meV left. The size correction (after Kumagai and Oba) uses a static permittivity of 18.3 to 18.9 by axis.", "Each charge's spin was chosen at a k-point that splits degenerate levels, and in PBEsol unless another came close there, so a higher one may be the true one. Only the nearest neighbours are listed, so longer bonds may be left out.", "The remaining notes are on the crystal's structure and ground state.", "The gap in r²SCAN is typically 20 to 30% too narrow, by our tests."], "caution": "Some of these results are doubtful; see the notes after them.", "values": {"host_band_gap_eV": 7.1, "stable_charges": null, "transition_levels": [{"charges": "+2/0", "above_valence_band_eV": null, "below_conduction_band_eV": null}]}, "structure": {"cell": {"a": 6.327, "c": 26.355}, "sites": [["Ca", "6c", 0, 0, 0.3333], ["Hf", "3a", 0, 0, 0], ["Hf", "18f", 0.0016, 0.3725, 0.8859], ["O", "6c", 0, 0, 0.238], ["O", "6c", 0, 0, 0.4263], ["O", "18f", 0.0076, 0.2882, 0.9596], ["O", "18f", 0.0135, 0.2876, 0.1361]], "relaxed_in": "r²SCAN", "starting_structure": "a calculated one from the Materials Project"}, "ground_state": {"method": "r²SCAN", "program": "our DFT code", "energy_above_hull_meV_per_atom": 3, "magnetic_order": "none"}, "notes_on_the_results": {"notes": ["VASP then ran DD-RSH-CAM on two of the defect's structures and on the perfect cell, with the atoms held. Those are the states that were stable in r²SCAN or might become so, with any other spin that lay lowest in PBEsol but that neither of the two could hold, and the hybrid hasn't tested any other charge. The valence-band top is the perfect cell's highest level, moved by r²SCAN's step from its k-point to the true top, and the gap of 7.1 eV is DD-RSH-CAM's by our DFT code. These values leave out spin–orbit coupling, which hardly changes the ground state's gap. DD-RSH-CAM's share of exact exchange falls from 100% at short range to 24% at long range, which is the inverse of the crystal's electronic permittivity, and is half way between at 0.3 Å. Where a band edge is made of d levels whose shell isn't full, DD-RSH-CAM's gap can be far too wide: by 1 to 3 eV in the monoxides from MnO to NiO (Liu et al., 2020, J. Phys.: Condens. Matter 32, 015502). In our tests it is 0.7 eV too wide in TiO₂, whose shell is empty, and in LiCoO₂, whose cobalt has no moment, it is 6.5 eV where HSE06 gives 4.2.", "As the Fermi level rises through the gap, the defect's charge seems to go from +2 to 0. (+2/0) isn't settled: at a charge of +1, the search for a trapped electron found only one that has at most a quarter of its orbital on any one atom, and whose depth this method can't give. Whatever that state's energy, the charges +2 and 0 cross 5.25 eV above the valence-band top and 1.85 eV below the conduction-band bottom. The charge of 0 may not be stable at all, since the state at a charge of +1 may lie lower. No negative state was found to be stable in the gap.", "Counting from the valence-band top, the study from r²SCAN's energies, in HSE06's gap of 6.0 eV, has (+2/0) unsettled at 4.30 eV. Not all of that study's levels are settled.", "At a charge of +2, it has 7 O at 2.17 to 2.24 Å, where Ca had 8 O at 2.45 to 2.55 Å (of which 1 O is now 3.01 Å away). At a charge of 0, it has 7 O at 2.10 to 2.43 Å, where Ca had 8 O at 2.45 to 2.55 Å (of which 1 O is now 2.74 Å away).", "Where Hf has a partly filled d or f shell, its levels are less sure, since its structures and spins come from semilocal functionals, and a hybrid too can misplace such a shell. No run was made at a negative charge, since the search stops where PBEsol shows no level of the defect's own for more electrons, so such a state isn't ruled out."], "on_the_method": {"known_error": "This sort of defect wasn't checked systematically, but donors' levels deeper than 0.1 eV were 0.4 eV from measured ones on average, and anion vacancies' 0.2 eV."}}, "run_times": {"this_property": ["Our DFT code, r²SCAN DFPT permittivity and Born charges with their ground state (25 atoms, 32 k-points, further k-points of its own for the field's response): 31 s on 16 vCPUs (Intel Xeon).", "Our DFT code, RPA@r²SCAN dielectric matrix at one q-point with its ground state (25 atoms, 4 k-points, 1,271 empty bands, 150 eV screening cutoff): 51 s on 16 vCPUs (AMD EPYC).", "Our DFT code, DD-RSH-CAM single point (25 atoms, 25 k-points): 64 s on 16 vCPUs (AMD EPYC).", "Our DFT code, DD-RSH-CAM's screened stand-in single point with band energies (25 atoms, 25 k-points, bands at 2 k-points): 2.2 min on 16 vCPUs (AMD EPYC).", "Our DFT code, r²SCAN single point (25 atoms, 32 k-points): 12 s on 4 vCPUs (Intel Xeon 6975P-C).", "Our DFT code, HSE06 single point with band energies (25 atoms, 25 k-points, bands at 2 k-points): 86 s on 16 vCPUs (AMD EPYC).", "Our DFT code, r²SCAN single point with band energies (25 atoms, 81 k-points, bands at 4 k-points): 24 s on 4 vCPUs (Intel Xeon 6975P-C).", "Our DFT code, r²SCAN DFPT Γ-point phonons, permittivity and Born charges with their ground state (25 atoms, 32 k-points, further k-points of its own for the field's response): 3.0 min on 4 vCPUs (AMD EPYC 9R45).", "pydefect, finite-size charge corrections, 14 runs: 2 to 4 s each on 4 vCPUs, summing to 33 s.", "Its runs, timed or not, include those on the perfect crystal, and the semilocal search for the defect's structures."]}}